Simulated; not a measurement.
{"formula": "MnCoAs2", "space_group": "P-3m1", "property": "Bader charges", "method": {"name": "r²SCAN, with Bader's analysis of the density", "program": "our DFT code", "known_error": "In our tests on over 100 crystals, our DFT code's and VASP's mean charges of an element differed by 0.01 e in the median, and by about 0.3 e at most, in perchlorates, where our DFT code's match a calculation with all the electrons."}, "notes": ["A Bader charge is not an oxidation state: in a salt it's usually smaller, and in an alloy it also counts how the atoms share the space.", "Our own script averages the atoms' charges, and gives any maximum of the density on a bond between two like atoms of a non-metal or metalloid to those atoms.", "Electrons between the atoms, as in an electride, count as an atom's unless the density has a maximum there.", "The remaining notes are on the crystal's structure and ground state.", "r²SCAN puts the magnetic metals Cr, Fe and Co too low in energy beside many of their compounds, so one that has been made can seem unstable, most of all where that element is among its competing phases.", "r²SCAN can give a metal moments that are too large, or that the real one lacks, and can choose the wrong order."], "caution": "The crystal's structure or ground state is in some doubt; see the notes after the results.", "structure": {"cell": {"a": 3.702, "c": 5.206}, "sites": [["Mn", "1a", 0, 0, 0], ["Co", "1b", 0, 0, 0.5], ["As", "2d", "1/3", "2/3", 0.2851]], "relaxed_in": "r²SCAN", "starting_structure": "a calculated one from the Open Quantum Materials Database"}, "values": {"mean_charges_e": {"Mn": 0.91, "Co": 0.14, "As": -0.52}, "mean_basin_volumes_Å3": {"Mn": 11.4, "Co": 11.0, "As": 19.7}}, "ground_state": {"method": "r²SCAN", "program": "our DFT code", "energy_above_hull_meV_per_atom": 3, "magnetic_order": "ferromagnetic"}, "notes_on_the_results": {"notes": ["The remaining notes are on the crystal's structure and ground state.", "The crystal's relaxation moved far from the starting structure.", "The crystal's relaxation began in space group P2_1/m with 8 atoms in the primitive cell, and ended within 0.03 Å of the higher symmetry of space group P-3m1."]}, "run_times": {"this_property": ["Our DFT code, r²SCAN single point with Bader charges (8 atoms, 700 k-points, spin-polarised): 49 s on 16 vCPUs (AMD EPYC)."]}}